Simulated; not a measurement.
{"material": "amorphous SiO₂/largely crystalline HfO₂ with an oxide layer of V, at 10.9×10¹⁴ cations/cm²", "family": "thinner and thicker dipole layers between amorphous silica and largely crystalline hafnia", "design": {"dopant": "V", "codopant": null, "share": 50, "cations": 12}, "added_cations_1e14_per_cm2": {"V": 10.88}, "method": "Learned potentials made this structure. NEP89 quenched the two films, and PET-MAD relaxed them, and then, with every mass set to 25 u, melted the middle of the stack at 5000 K, held it at 3200 K for 4.5 ps, cooled it to 1400 K in 9 ps and then to 100 K, and relaxed it. r²SCAN at 500 eV (PAW, Γ point, dipole correction) then relaxed it for up to 12 steps, towards 0.12 eV/Å. Atoms tagged 0 stayed where the potentials put them, and those tagged 2 moved as one body. The undoped stacks' and crystalline oxides' values were calculated beforehand in the DFT code, with the same PAW files. A threshold shift is the vacuum step of a blank, which is the same stack with a layer of HfO₂, less this stack's. Each film's order is measured by the strongest Bragg peak of its outermost 12 cations, which is 1 in a perfect crystal. With only that many atoms, even a glass has a sizeable peak by chance. They are mostly atoms that are held during the melt, so either film can be less ordered nearer the layer. A cell counts only if a chain of bonds to oxygen joins the silica to the hafnia. By our own rule, a bond is within 1.25 times the sum of two covalent radii, or 3.1 Å for Ag, Cd, Hg, Tl, Pb, Bi and Po. This test wasn't applied to the blank's cells, or to those of the check against measurements. The blank's layer has as many cations as this one. What HSE06 adds to the blank is taken from a blank with eight.", "check_against_measurements": "At this dose the method failed its check. With La, Al and Y, mean shifts from the blank were 0.37 V off, where predicting no shift gives 0.29, though the three came out in the measured order. From the stack with no layer, which wasn't the check's zero, they were 0.20 V off. The measured values were interpolated or scaled from other doses, and the other elements and quantities are unchecked at this one. No measured shift was compared for V.", "limits": "There is no silicon channel, gate metal or fixed charge, and the layer was put at the interface by hand. The potentials have no explicit long-range electrostatics. PET-MAD's energies favour large dipoles more than r²SCAN's do, so it probably exaggerates differences between layers. The slab's free faces can set its gap. The melt's height is fixed by an assumed volume for each oxide, which the added thickness mostly repeats.", "zero_of_the_shifts": "The blank only adds HfO₂ to HfO₂, which should shift nothing, yet its vacuum step lies 0.41 ± 0.05 V from that of the stack with no layer, for an unknown cause. So the zero of these shifts is unsure by about that much, and those from the blank were mostly more negative than the measured ones.", "threshold_shift_of_all_cells_V": {"mean": -0.652, "standard_error": 0.079, "cells": 111, "mean_from_the_stack_with_no_layer": -0.259}, "r2SCAN": {"vacuum_step_hafnia_less_silica_eV": -1.217, "slab_gap_eV": 1.859, "highest_filled_state_shares": {"Si": 0.0, "O": 0.94, "Hf": 0.06, "V": 0.0}, "lowest_empty_state_shares": {"Si": 0.0, "O": 0.25, "Hf": 0.01, "V": 0.74}, "threshold_shift_V": -0.396, "largest_force_left_eV_per_angstrom": 0.046, "dopants": {"V": {"effective_coordination_number": 3.9, "oxygen_bond_angstrom": 1.723, "share_of_its_oxygens_on_Si": 0.2, "share_of_its_oxygens_on_Hf": 0.4}}, "strongest_Bragg_peak_of_the_outermost": {"Hf": 1.0, "Si": 0.59}, "fewest_bonds_to_cut_to_part_the_films": 6, "Si_O_Si_bridges": 44, "oxygens_on_one_Si": 8, "O_O_bonds": 0}, "structure_from_the_learned_potentials": {"cell_angstrom": [10.5, 10.5, 32.0], "elements": "Si O Si O O Si Si O Si O O O O Si O Si O O O O Si O Si O O Si Si Si O O O O Si O O Si O O O Si O O O Si O Si O O O O O O O Si Si O O O O O O O Si Si Si O Si O O Si O O Hf Hf Hf Hf Hf O O O Hf Hf O Hf Hf O O O O O O Hf O O O O O O Hf Hf O Hf O O O O O O Hf O O O Hf O Hf O Hf Hf O O O O O Hf O Hf O O O O O Hf Hf O Hf Hf O O O O O O O O O O O O O V O O V V O V O O V V O O O O O O O O V O O O O O O O O O V O V O V O V V", "tags": "111100101001000000000101111000010101001010100010101100110001111111110011222122222111221121121212111112121112121222121121221212121221122121112122111111111111111111111111111111111111111111", "positions_angstrom": [[7.899, 5.193, 8.841], [6.234, 2.662, 11.19], [3.193, 10.345, 11.498], [2.788, 9.062, 14.632], [0.617, 8.298, 5.862], [5.634, 7.336, 8.543], [7.304, 3.83, 11.579], [6.863, 6.361, 8.992], [9.21, 10.337, 11.247], [8.092, 10.269, 7.938], [0.619, 5.64, 5.998], [5.02, 7.844, 9.928], [3.835, 1.949, 5.372], [0.667, 4.243, 6.828], [4.625, 6.351, 7.717], [8.202, 0.136, 6.344], [4.425, 3.103, 7.613], [7.179, 9.641, 5.532], [0.771, 4.534, 8.426], [8.822, 2.155, 8.572], [4.677, 1.736, 8.452], [8.023, 4.465, 10.284], [8.435, 2.931, 7.206], [1.191, 8.528, 10.3], [7.326, 4.54, 17.479], [4.841, 5.014, 12.756], [4.628, 2.437, 11.306], [1.352, 7.004, 6.458], [7.817, 1.752, 6.221], [5.42, 7.312, 5.37], [9.778, 3.491, 6.506], [10.47, 0.329, 10.322], [3.579, 0.453, 6.015], [9.681, 5.544, 15.897], [2.006, 3.444, 6.395], [5.003, 7.779, 11.552], [9.753, 10.49, 5.864], [1.272, 7.04, 8.091], [4.31, 6.406, 12.125], [5.799, 8.831, 5.937], [4.147, 1.06, 12.017], [2.869, 7.014, 5.909], [4.071, 3.742, 12.097], [7.788, 0.97, 8.987], [6.238, 1.427, 8.776], [0.658, 9.84, 6.36], [9.151, 2.039, 14.816], [2.009, 0.063, 5.805], [9.234, 5.964, 8.339], [0.725, 9.852, 7.969], [9.019, 0.574, 12.682], [7.973, 8.8, 14.351], [3.978, 0.544, 7.593], [3.627, 3.347, 6.218], [0.183, 7.741, 11.28], [2.616, 0.014, 9.97], [5.976, 8.555, 7.53], [4.214, 4.76, 5.619], [7.401, 4.099, 7.729], [4.676, 0.916, 18.941], [8.784, 6.506, 13.374], [4.017, 2.233, 9.838], [8.342, 1.85, 13.432], [0.261, 6.008, 8.898], [10.136, 1.171, 15.75], [6.434, 4.922, 12.413], [1.124, 9.962, 9.556], [0.227, 10.405, 14.881], [4.566, 9.791, 5.454], [4.319, 6.324, 6.114], [2.654, 0.275, 16.886], [0.099, 6.315, 10.477], [6.847, 4.368, 25.098], [9.435, 2.615, 26.196], [4.184, 9.617, 26.189], [3.497, 6.423, 19.342], [9.437, 9.614, 26.194], [8.288, 0.868, 26.622], [5.438, 6.116, 24.613], [2.717, 6.117, 24.809], [1.601, 4.368, 25.1], [8.26, 6.153, 22.403], [8.788, 10.17, 21.729], [7.522, 1.123, 21.228], [9.434, 6.114, 26.196], [5.478, 4.371, 26.573], [4.712, 9.004, 16.994], [1.25, 9.362, 20.95], [0.228, 7.87, 26.562], [3.42, 8.578, 19.762], [5.8, 2.558, 20.931], [1.601, 7.868, 25.093], [1.01, 6.871, 15.426], [8.287, 4.368, 26.624], [7.08, 6.229, 15.204], [0.228, 4.363, 26.57], [4.988, 5.238, 20.303], [9.754, 7.519, 22.354], [5.148, 5.739, 22.385], [0.09, 2.801, 22.449], [9.315, 0.492, 16.979], [6.85, 7.863, 25.094], [6.719, 1.519, 16.647], [2.714, 2.62, 24.812], [6.258, 0.825, 22.921], [4.397, 7.63, 22.232], [7.061, 9.71, 18.073], [0.19, 2.61, 24.614], [4.696, 2.378, 22.573], [7.968, 6.114, 24.802], [6.856, 7.72, 22.986], [5.435, 2.626, 24.613], [6.851, 0.868, 25.094], [2.714, 9.618, 24.801], [10.454, 9.556, 22.481], [5.477, 0.869, 26.561], [6.581, 5.838, 18.962], [5.567, 9.257, 22.49], [8.288, 7.861, 26.622], [2.328, 4.636, 16.027], [7.963, 2.619, 24.808], [3.038, 7.871, 26.62], [7.596, 6.095, 20.574], [4.185, 2.619, 26.199], [2.453, 6.679, 21.046], [1.598, 0.867, 25.095], [3.626, 9.947, 22.113], [3.037, 0.866, 26.62], [0.516, 2.91, 20.407], [0.186, 9.619, 24.609], [5.478, 7.868, 26.565], [4.099, 2.673, 19.637], [5.126, 9.513, 18.97], [3.037, 4.371, 26.63], [4.186, 6.118, 26.198], [0.842, 6.11, 22.313], [5.437, 9.613, 24.606], [6.504, 7.867, 12.18], [0.293, 4.446, 17.863], [6.808, 4.747, 22.956], [0.193, 6.113, 24.616], [0.855, 0.91, 22.91], [0.228, 0.863, 26.568], [7.96, 9.615, 24.812], [2.479, 1.32, 14.454], [9.649, 4.791, 22.484], [5.066, 10.463, 14.97], [2.653, 4.448, 19.579], [3.696, 6.915, 15.821], [1.802, 10.378, 14.132], [1.492, 4.313, 22.999], [9.356, 8.716, 11.382], [0.91, 4.276, 19.494], [4.366, 8.695, 15.406], [1.81, 10.327, 12.394], [2.722, 8.64, 21.436], [0.479, 4.902, 13.54], [0.308, 5.576, 20.335], [7.765, 0.664, 17.761], [1.069, 5.677, 16.714], [0.808, 2.121, 16.292], [4.683, 4.91, 14.384], [8.731, 2.354, 22.05], [5.498, 7.992, 14.462], [7.894, 0.333, 10.451], [4.348, 2.424, 15.686], [6.186, 9.803, 20.693], [2.924, 2.619, 17.924], [5.663, 1.464, 15.243], [5.337, 7.356, 18.896], [8.459, 3.152, 12.483], [4.117, 4.22, 22.847], [1.904, 6.522, 17.915], [7.893, 6.95, 17.709], [0.684, 7.465, 12.786], [3.25, 2.105, 21.258], [1.65, 7.983, 23.0], [4.635, 5.148, 17.537], [3.974, 5.31, 15.957], [4.013, 9.014, 11.88], [2.574, 1.808, 16.496], [6.752, 1.801, 13.875], [7.344, 7.483, 13.763], [7.912, 1.477, 19.22], [10.471, 6.312, 13.995], [8.056, 5.77, 16.525]]}, "structure_after_r2SCAN": {"cell_angstrom": [10.5, 10.5, 32.0], "elements": "Si O Si O O Si Si O Si O O O O Si O Si O O O O Si O Si O O Si Si Si O O O O Si O O Si O O O Si O O O Si O Si O O O O O O O Si Si O O O O O O O Si Si Si O Si O O Si O O Hf Hf Hf Hf Hf O O O Hf Hf O Hf Hf O O O O O O Hf O O O O O O Hf Hf O Hf O O O O O O Hf O O O Hf O Hf O Hf Hf O O O O O Hf O Hf O O O O O Hf Hf O Hf Hf O O O O O O O O O O O O O V O O V V O V O O V V O O O O O O O O V O O O O O O O O O V O V O V O V V", "tags": "111100101001000000000101111000010101001010100010101100110001111111110011222122222111221121121212111112121112121222121121221212121221122121112122111111111111111111111111111111111111111111", "positions_angstrom": [[7.892, 5.185, 8.854], [6.238, 2.636, 11.241], [3.202, 10.332, 11.522], [2.808, 9.015, 14.733], [0.617, 8.298, 5.862], [5.634, 7.336, 8.543], [7.31, 3.811, 11.61], [6.863, 6.361, 8.992], [9.244, 10.352, 11.242], [8.092, 10.269, 7.938], [0.619, 5.64, 5.998], [5.041, 7.866, 9.928], [3.835, 1.949, 5.372], [0.667, 4.243, 6.828], [4.625, 6.351, 7.717], [8.202, 0.136, 6.344], [4.425, 3.103, 7.613], [7.179, 9.641, 5.532], [0.771, 4.534, 8.426], [8.822, 2.155, 8.572], [4.677, 1.736, 8.452], [7.995, 4.449, 10.298], [8.435, 2.931, 7.206], [1.202, 8.528, 10.293], [7.348, 4.497, 17.473], [4.842, 5.02, 12.747], [4.626, 2.434, 11.319], [1.352, 7.004, 6.458], [7.817, 1.752, 6.221], [5.42, 7.312, 5.37], [9.778, 3.491, 6.506], [10.5, 0.338, 10.318], [3.579, 0.453, 6.015], [9.688, 5.622, 15.94], [2.006, 3.444, 6.395], [5.03, 7.782, 11.548], [9.753, 10.49, 5.864], [1.272, 7.04, 8.091], [4.332, 6.403, 12.084], [5.799, 8.831, 5.937], [4.123, 1.072, 12.042], [2.869, 7.014, 5.909], [4.07, 3.751, 12.089], [7.788, 0.97, 8.987], [6.238, 1.427, 8.776], [0.658, 9.84, 6.36], [9.288, 2.03, 14.833], [2.009, 0.063, 5.805], [9.23, 5.953, 8.357], [0.725, 9.852, 7.969], [9.099, 0.585, 12.682], [7.944, 8.831, 14.355], [3.978, 0.544, 7.593], [3.627, 3.347, 6.218], [0.187, 7.746, 11.268], [2.632, 0.004, 9.994], [5.976, 8.555, 7.53], [4.214, 4.76, 5.619], [7.401, 4.099, 7.729], [4.695, 0.866, 19.038], [8.781, 6.511, 13.434], [4.031, 2.229, 9.845], [8.444, 1.851, 13.465], [0.263, 6.006, 8.899], [10.196, 1.134, 15.828], [6.443, 4.904, 12.451], [1.144, 9.962, 9.552], [0.258, 10.342, 14.969], [4.566, 9.791, 5.454], [4.319, 6.324, 6.114], [2.88, 0.254, 16.953], [0.098, 6.317, 10.479], [6.815, 4.254, 25.124], [9.402, 2.501, 26.223], [4.152, 9.503, 26.216], [3.403, 6.356, 19.338], [9.405, 9.5, 26.22], [8.256, 0.754, 26.648], [5.406, 6.002, 24.64], [2.684, 6.003, 24.835], [1.568, 4.254, 25.127], [8.249, 6.036, 22.503], [8.76, 10.06, 21.744], [7.491, 1.032, 21.284], [9.402, 5.999, 26.222], [5.446, 4.256, 26.599], [4.963, 8.98, 16.969], [1.207, 9.279, 20.954], [0.196, 7.756, 26.589], [3.366, 8.517, 19.737], [5.778, 2.473, 21.006], [1.569, 7.754, 25.119], [1.052, 6.833, 15.402], [8.254, 4.254, 26.651], [7.102, 6.282, 15.291], [0.195, 4.249, 26.597], [4.847, 4.974, 20.162], [9.733, 7.409, 22.385], [5.279, 5.611, 22.249], [0.088, 2.681, 22.457], [9.306, 0.506, 17.035], [6.818, 7.748, 25.121], [6.654, 1.363, 16.69], [2.682, 2.506, 24.839], [6.224, 0.704, 22.95], [4.446, 7.456, 22.07], [7.137, 9.657, 18.23], [0.157, 2.496, 24.641], [4.654, 2.286, 22.623], [7.936, 6.0, 24.829], [6.834, 7.614, 23.033], [5.403, 2.512, 24.639], [6.819, 0.754, 25.121], [2.681, 9.504, 24.827], [10.417, 9.456, 22.504], [5.445, 0.755, 26.588], [6.485, 5.724, 18.974], [5.529, 9.112, 22.511], [8.256, 7.746, 26.648], [2.337, 4.62, 16.064], [7.931, 2.505, 24.834], [3.005, 7.757, 26.646], [7.183, 5.962, 20.812], [4.152, 2.505, 26.225], [2.358, 6.616, 21.004], [1.566, 0.753, 25.121], [3.578, 9.792, 22.17], [3.005, 0.752, 26.646], [0.403, 2.844, 20.387], [0.154, 9.505, 24.635], [5.446, 7.754, 26.592], [4.11, 2.676, 19.699], [5.094, 9.471, 19.01], [3.005, 4.257, 26.656], [4.154, 6.004, 26.225], [0.816, 5.995, 22.32], [5.404, 9.499, 24.632], [6.53, 7.861, 12.186], [0.225, 4.404, 17.815], [6.839, 4.592, 23.043], [0.161, 5.999, 24.642], [0.832, 0.792, 22.928], [0.196, 0.748, 26.595], [7.928, 9.501, 24.839], [2.479, 1.237, 14.498], [9.632, 4.677, 22.479], [5.085, 10.4, 14.874], [2.51, 4.37, 19.544], [3.728, 6.918, 15.967], [1.81, 10.296, 14.172], [1.477, 4.207, 23.004], [9.368, 8.728, 11.372], [0.784, 4.219, 19.479], [4.434, 8.667, 15.431], [1.829, 10.257, 12.434], [2.658, 8.535, 21.431], [0.469, 4.895, 13.551], [0.196, 5.525, 20.333], [7.761, 0.621, 17.848], [1.041, 5.648, 16.718], [0.903, 2.01, 16.422], [4.646, 4.964, 14.367], [8.72, 2.223, 22.123], [5.47, 7.898, 14.423], [7.921, 0.348, 10.456], [4.418, 2.393, 15.576], [6.142, 9.696, 20.732], [3.149, 2.647, 17.855], [5.714, 1.385, 15.218], [5.258, 7.239, 18.899], [8.484, 3.158, 12.513], [4.174, 4.162, 22.796], [1.822, 6.511, 17.936], [7.889, 6.881, 17.875], [0.684, 7.468, 12.778], [3.213, 2.074, 21.279], [1.653, 7.873, 23.003], [4.713, 5.049, 17.486], [3.981, 5.297, 15.97], [4.053, 9.022, 11.9], [2.698, 1.764, 16.503], [6.865, 1.743, 13.927], [7.336, 7.492, 13.795], [7.879, 1.487, 19.279], [10.49, 6.322, 13.995], [8.067, 5.783, 16.602]]}, "notes_on_the_results": {"note": "This is one small cell. Its step scatters from cell to cell by 0.6 to 1.2 V, depending on the layer, so only the mean of many is a prediction. A state's shares are as the DFT code divides it among the atoms, and another division would give other shares. In 27 of the 111 cells in the mean, cutting 3 bonds or fewer would part the two films. The other 84 have a mean shift of −0.61 ± 0.08 V."}, "run_times": ["melt and quench of 2 cells with the learned potential PET-MAD, 64 runs (186 atoms): 2,496 to 8,073 s each on 4 vCPUs (AMD EPYC, Intel Xeon).", "r²SCAN relaxation, 127 runs (186 atoms): 136 to 1,476 s each on 16 vCPUs (AMD EPYC, Intel Xeon).", "HSE06 single point, 4 runs (186 atoms): 783 to 1,793 s each on 16 vCPUs (AMD EPYC, Intel Xeon)."]}